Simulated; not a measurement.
{"material": "amorphous Ge₂In₂O₇ on GaN", "family": "amorphous insulators on GaN and silicon carbide", "design": {"channel": "GaN", "host": "In", "guest": "Ge", "share": 0.5, "nitrogen": 0}, "what": "one periodic stack of amorphous Ge₂In₂O₇ and GaN(0001), with two interfaces", "formula": "Ga120In22Ge22H18N120O86", "method": "Quenched from the melt with the learned potential PET-MAD, and partly relaxed in r²SCAN with the channel's inner planes held. The barriers use this stack's line-up, HSE06 edges for the channel, and dielectric-dependent PBE0 edges for the vibrating glass. The channel is two mirrored halves, whose backs are capped with hydrogen and face each other across a gap.", "check_against_measurements": {"summary": "Barriers for holes were compared with 18 photoemission values from three groups, mostly of simple oxides on GaN. A change of insulator within one group's values was 0.63 eV off, against 1.03 eV for predicting no change, but among the metal oxides alone it was hardly better than predicting no change. Barriers for electrons failed the same check (1.6 eV off, no better than no change), and oxynitrides, the interface's own dipole and the other properties are unchecked.", "properties": {"barrier for holes": {"bar": "missed, with an error in a change of 0.63 eV, where 0.5 was allowed and predicting no change gives 1.03", "least_change_taken_as_resolved": "0.65 eV"}}, "failed": {"barrier for electrons": "an error in a change of 1.63 eV, against a bar of 0.50 and 1.60 for predicting no change"}}, "known_limit": "Against 12 measured cases on GaN and SiC, ten of this method's conduction edges were within about 0.8 eV, as often high as low. MgO's was about 3 eV too low, and that of an oxide of Al and Ti 1.5 eV too high. So a change in the barrier for electrons between insulators was no better than predicting none.", "caveats": ["By our own rule, a cell is partly crystallised if its cations' strongest Bragg peak is over half a perfect crystal's. Glassy ones have 0.15 to 0.4 of it, and some lie between.", "The hybrid's gaps of these glasses can miss those of real films by about 2 eV either way. Silica's is 9.9 eV against a measured 8.9 (Afanas'ev and Stesmans, 2000), and MgO's barriers on GaN are 2.3 eV for holes and 0.1 for electrons, against a measured 1.2 and 2.8 (Supardan and colleagues, 2019)."], "quench_ps": 13.8, "partly_crystallised": false, "strongest_bragg_peak_of_the_cations": 0.227, "barriers_ev": {"electrons": -0.801, "holes": 1.612}, "r2scan_gap_at_one_k_point_ev": 1.814, "largest_force_left_ev_angstrom": 0.083, "structure_from_learned_potential": {"lattice_angstrom": [[9.567, 5.524, 0.0], [-9.567, 5.524, 0.0], [0.0, 0.0, 46.863]], "sites_fractional": [["Ga", 0.9989, 0.5004, 0.5989], ["Ga", 0.1665, 0.8349, 0.5969], ["Ga", 0.9997, 0.0022, 0.5996], ["Ga", 0.1674, 0.3391, 0.6009], ["Ga", 0.3323, 0.6709, 0.6008], ["Ga", 0.3324, 0.1681, 0.5977], ["Ga", 0.4993, 0.5041, 0.5994], ["Ga", 0.6687, 0.8382, 0.5981], ["Ga", 0.504, 0.0052, 0.5982], ["Ga", 0.667, 0.337, 0.5956], ["Ga", 0.8339, 0.6691, 0.5982], ["Ga", 0.8369, 0.1731, 0.5993], ["N", 0.1668, 0.6678, 0.5854], ["N", 0.3344, 0.0017, 0.5844], ["N", 0.1666, 0.1706, 0.5862], ["N", 0.3332, 0.5058, 0.586], ["N", 0.4987, 0.8353, 0.5859], ["N", 0.4975, 0.3366, 0.5846], ["N", 0.6667, 0.6695, 0.5849], ["N", 0.8357, 0.0049, 0.5851], ["N", 0.6703, 0.1705, 0.5841], ["N", 0.8345, 0.5031, 0.5843], ["N", 0.0006, 0.8368, 0.5849], ["N", 0.0029, 0.3372, 0.5849], ["Ga", 0.167, 0.6662, 0.5436], ["Ga", 0.3338, 0.0004, 0.5431], ["Ga", 0.1662, 0.1675, 0.544], ["Ga", 0.333, 0.5007, 0.5442], ["Ga", 0.4993, 0.8329, 0.5438], ["Ga", 0.4992, 0.3341, 0.5431], ["Ga", 0.6664, 0.6667, 0.5435], ["Ga", 0.8339, 0.0009, 0.5436], ["Ga", 0.6677, 0.1668, 0.543], ["Ga", 0.8342, 0.5008, 0.543], ["Ga", 0.9998, 0.834, 0.5433], ["Ga", 0.0006, 0.3337, 0.5437], ["N", 0.0, 0.5, 0.5296], ["N", 0.1667, 0.8333, 0.5296], ["N", 0.0, 0.0, 0.5296], ["N", 0.1667, 0.3333, 0.5296], ["N", 0.3333, 0.6667, 0.5296], ["N", 0.3333, 0.1667, 0.5296], ["N", 0.5, 0.5, 0.5296], ["N", 0.6667, 0.8333, 0.5296], ["N", 0.5, 0.0, 0.5296], ["N", 0.6667, 0.3333, 0.5296], ["N", 0.8333, 0.6667, 0.5296], ["N", 0.8333, 0.1667, 0.5296], ["Ga", 0.0, 0.5, 0.4879], ["Ga", 0.1667, 0.8333, 0.4879], ["Ga", 0.0, 0.0, 0.4879], ["Ga", 0.1667, 0.3333, 0.4879], ["Ga", 0.3333, 0.6667, 0.4879], ["Ga", 0.3333, 0.1667, 0.4879], ["Ga", 0.5, 0.5, 0.4879], ["Ga", 0.6667, 0.8333, 0.4879], ["Ga", 0.5, 0.0, 0.4879], ["Ga", 0.6667, 0.3333, 0.4879], ["Ga", 0.8333, 0.6667, 0.4879], ["Ga", 0.8333, 0.1667, 0.4879], ["N", 0.1667, 0.6667, 0.4742], ["N", 0.3333, 1.0, 0.4742], ["N", 0.1667, 0.1667, 0.4742], ["N", 0.3333, 0.5, 0.4742], ["N", 0.5, 0.8333, 0.4742], ["N", 0.5, 0.3333, 0.4742], ["N", 0.6667, 0.6667, 0.4742], ["N", 0.8333, 1.0, 0.4742], ["N", 0.6667, 0.1667, 0.4742], ["N", 0.8333, 0.5, 0.4742], ["N", 0.0, 0.8333, 0.4742], ["N", 1.0, 0.3333, 0.4742], ["Ga", 0.1667, 0.6667, 0.4325], ["Ga", 0.3333, 1.0, 0.4325], ["Ga", 0.1667, 0.1667, 0.4325], ["Ga", 0.3333, 0.5, 0.4325], ["Ga", 0.5, 0.8333, 0.4325], ["Ga", 0.5, 0.3333, 0.4325], ["Ga", 0.6667, 0.6667, 0.4325], ["Ga", 0.8333, 1.0, 0.4325], ["Ga", 0.6667, 0.1667, 0.4325], ["Ga", 0.8333, 0.5, 0.4325], ["Ga", 0.0, 0.8333, 0.4325], ["Ga", 1.0, 0.3333, 0.4325], ["N", 0.0, 0.5, 0.4188], ["N", 0.1667, 0.8333, 0.4188], ["N", 0.0, 0.0, 0.4188], ["N", 0.1667, 0.3333, 0.4188], ["N", 0.3333, 0.6667, 0.4188], ["N", 0.3333, 0.1667, 0.4188], ["N", 0.5, 0.5, 0.4188], ["N", 0.6667, 0.8333, 0.4188], ["N", 0.5, 0.0, 0.4188], ["N", 0.6667, 0.3333, 0.4188], ["N", 0.8333, 0.6667, 0.4188], ["N", 0.8333, 0.1667, 0.4188], ["Ga", 0.0, 0.5, 0.377], ["Ga", 0.1667, 0.8333, 0.377], ["Ga", 0.0, 0.0, 0.377], ["Ga", 0.1667, 0.3333, 0.377], ["Ga", 0.3333, 0.6667, 0.377], ["Ga", 0.3333, 0.1667, 0.377], ["Ga", 0.5, 0.5, 0.377], ["Ga", 0.6667, 0.8333, 0.377], ["Ga", 0.5, 0.0, 0.377], ["Ga", 0.6667, 0.3333, 0.377], ["Ga", 0.8333, 0.6667, 0.377], ["Ga", 0.8333, 0.1667, 0.377], ["N", 0.1667, 0.6667, 0.3634], ["N", 0.3333, 1.0, 0.3634], ["N", 0.1667, 0.1667, 0.3634], ["N", 0.3333, 0.5, 0.3634], ["N", 0.5, 0.8333, 0.3634], ["N", 0.5, 0.3333, 0.3634], ["N", 0.6667, 0.6667, 0.3634], ["N", 0.8333, 1.0, 0.3634], ["N", 0.6667, 0.1667, 0.3634], ["N", 0.8333, 0.5, 0.3634], ["N", 0.0, 0.8333, 0.3634], ["N", 1.0, 0.3333, 0.3634], ["H", 0.3333, 1.0, 0.3416], ["H", 0.1667, 0.1667, 0.3416], ["H", 0.3333, 0.5, 0.3416], ["H", 0.5, 0.8333, 0.3416], ["H", 0.6667, 0.6667, 0.3416], ["H", 0.6667, 0.1667, 0.3416], ["H", 0.8333, 0.5, 0.3416], ["H", 0.0, 0.8333, 0.3416], ["H", 1.0, 0.3333, 0.3416], ["Ga", 0.0013, 0.4964, 0.9988], ["Ga", 0.1682, 0.8314, 0.9983], ["Ga", 0.9987, 0.9924, 0.0021], ["Ga", 0.1621, 0.3285, 0.9978], ["Ga", 0.3335, 0.6677, 0.9975], ["Ga", 0.3332, 0.1649, 0.9999], ["Ga", 0.5031, 0.5, 0.999], ["Ga", 0.6662, 0.8275, 0.0023], ["Ga", 0.5018, 0.9995, 0.0002], ["Ga", 0.6677, 0.3316, 0.9999], ["Ga", 0.8341, 0.6627, 0.0007], ["Ga", 0.8314, 0.1517, 0.0003], ["N", 0.1669, 0.6643, 0.013], ["N", 0.3343, 0.9992, 0.0136], ["N", 0.1649, 0.165, 0.0133], ["N", 0.3314, 0.4975, 0.0108], ["N", 0.4999, 0.8312, 0.0136], ["N", 0.5003, 0.3326, 0.0134], ["N", 0.6659, 0.661, 0.015], ["N", 0.8335, 0.9918, 0.0157], ["N", 0.6693, 0.1638, 0.0133], ["N", 0.8356, 0.4956, 0.0135], ["N", 0.0033, 0.8285, 0.014], ["N", 0.9961, 0.3257, 0.0127], ["Ga", 0.1669, 0.6667, 0.0545], ["Ga", 0.3331, 0.9997, 0.055], ["Ga", 0.1668, 0.1672, 0.055], ["Ga", 0.3332, 0.5, 0.0539], ["Ga", 0.4995, 0.8328, 0.0551], ["Ga", 0.5002, 0.3336, 0.0549], ["Ga", 0.6665, 0.6655, 0.0558], ["Ga", 0.8334, 0.9992, 0.0563], ["Ga", 0.667, 0.1663, 0.055], ["Ga", 0.834, 0.4992, 0.055], ["Ga", 0.001, 0.8323, 0.0553], ["Ga", 0.9996, 0.3325, 0.0546], ["N", 0.0, 0.5, 0.0691], ["N", 0.1667, 0.8333, 0.0691], ["N", 0.0, 0.0, 0.0691], ["N", 0.1667, 0.3333, 0.0691], ["N", 0.3333, 0.6667, 0.0691], ["N", 0.3333, 0.1667, 0.0691], ["N", 0.5, 0.5, 0.0691], ["N", 0.6667, 0.8333, 0.0691], ["N", 0.5, 0.0, 0.0691], ["N", 0.6667, 0.3333, 0.0691], ["N", 0.8333, 0.6667, 0.0691], ["N", 0.8333, 0.1667, 0.0691], ["Ga", 0.0, 0.5, 0.1108], ["Ga", 0.1667, 0.8333, 0.1108], ["Ga", 0.0, 0.0, 0.1108], ["Ga", 0.1667, 0.3333, 0.1108], ["Ga", 0.3333, 0.6667, 0.1108], ["Ga", 0.3333, 0.1667, 0.1108], ["Ga", 0.5, 0.5, 0.1108], ["Ga", 0.6667, 0.8333, 0.1108], ["Ga", 0.5, 0.0, 0.1108], ["Ga", 0.6667, 0.3333, 0.1108], ["Ga", 0.8333, 0.6667, 0.1108], ["Ga", 0.8333, 0.1667, 0.1108], ["N", 0.1667, 0.6667, 0.1245], ["N", 0.3333, 1.0, 0.1245], ["N", 0.1667, 0.1667, 0.1245], ["N", 0.3333, 0.5, 0.1245], ["N", 0.5, 0.8333, 0.1245], ["N", 0.5, 0.3333, 0.1245], ["N", 0.6667, 0.6667, 0.1245], ["N", 0.8333, 1.0, 0.1245], ["N", 0.6667, 0.1667, 0.1245], ["N", 0.8333, 0.5, 0.1245], ["N", 0.0, 0.8333, 0.1245], ["N", 1.0, 0.3333, 0.1245], ["Ga", 0.1667, 0.6667, 0.1663], ["Ga", 0.3333, 1.0, 0.1663], ["Ga", 0.1667, 0.1667, 0.1663], ["Ga", 0.3333, 0.5, 0.1663], ["Ga", 0.5, 0.8333, 0.1663], ["Ga", 0.5, 0.3333, 0.1663], ["Ga", 0.6667, 0.6667, 0.1663], ["Ga", 0.8333, 1.0, 0.1663], ["Ga", 0.6667, 0.1667, 0.1663], ["Ga", 0.8333, 0.5, 0.1663], ["Ga", 0.0, 0.8333, 0.1663], ["Ga", 1.0, 0.3333, 0.1663], ["N", 0.0, 0.5, 0.1799], ["N", 0.1667, 0.8333, 0.1799], ["N", 0.0, 0.0, 0.1799], ["N", 0.1667, 0.3333, 0.1799], ["N", 0.3333, 0.6667, 0.1799], ["N", 0.3333, 0.1667, 0.1799], ["N", 0.5, 0.5, 0.1799], ["N", 0.6667, 0.8333, 0.1799], ["N", 0.5, 0.0, 0.1799], ["N", 0.6667, 0.3333, 0.1799], ["N", 0.8333, 0.6667, 0.1799], ["N", 0.8333, 0.1667, 0.1799], ["Ga", 0.0, 0.5, 0.2217], ["Ga", 0.1667, 0.8333, 0.2217], ["Ga", 0.0, 0.0, 0.2217], ["Ga", 0.1667, 0.3333, 0.2217], ["Ga", 0.3333, 0.6667, 0.2217], ["Ga", 0.3333, 0.1667, 0.2217], ["Ga", 0.5, 0.5, 0.2217], ["Ga", 0.6667, 0.8333, 0.2217], ["Ga", 0.5, 0.0, 0.2217], ["Ga", 0.6667, 0.3333, 0.2217], ["Ga", 0.8333, 0.6667, 0.2217], ["Ga", 0.8333, 0.1667, 0.2217], ["N", 0.1667, 0.6667, 0.2353], ["N", 0.3333, 1.0, 0.2353], ["N", 0.1667, 0.1667, 0.2353], ["N", 0.3333, 0.5, 0.2353], ["N", 0.5, 0.8333, 0.2353], ["N", 0.5, 0.3333, 0.2353], ["N", 0.6667, 0.6667, 0.2353], ["N", 0.8333, 1.0, 0.2353], ["N", 0.6667, 0.1667, 0.2353], ["N", 0.8333, 0.5, 0.2353], ["N", 0.0, 0.8333, 0.2353], ["N", 1.0, 0.3333, 0.2353], ["H", 0.3333, 1.0, 0.2571], ["H", 0.1667, 0.1667, 0.2571], ["H", 0.3333, 0.5, 0.2571], ["H", 0.5, 0.8333, 0.2571], ["H", 0.6667, 0.6667, 0.2571], ["H", 0.6667, 0.1667, 0.2571], ["H", 0.8333, 0.5, 0.2571], ["H", 0.0, 0.8333, 0.2571], ["H", 1.0, 0.3333, 0.2571], ["O", 0.6477, 0.3322, 0.6352], ["In", 0.7756, 0.9503, 0.8045], ["O", 0.5683, 0.9974, 0.7156], ["O", 0.2106, 0.1035, 0.7723], ["In", 0.0902, 0.8337, 0.8791], ["O", 0.1742, 0.9658, 0.8368], ["O", 0.9616, 0.3455, 0.8607], ["O", 0.6407, 0.6167, 0.8674], ["O", 0.6814, 0.8521, 0.6371], ["O", 0.724, 0.5676, 0.689], ["O", 0.9109, 0.8073, 0.8547], ["In", 0.207, 0.5065, 0.7388], ["O", 0.7716, 0.7927, 0.9178], ["In", 0.9541, 0.5273, 0.8461], ["In", 0.6903, 0.2363, 0.7191], ["O", 0.7467, 0.5334, 0.7867], ["In", 0.3511, 0.7383, 0.8588], ["Ge", 0.5953, 0.5339, 0.7151], ["O", 0.6721, 0.7488, 0.8216], ["O", 0.2239, 0.5391, 0.7864], ["O", 0.6758, 0.2472, 0.767], ["Ge", 0.077, 0.1375, 0.7781], ["Ge", 0.6236, 0.3732, 0.772], ["In", 0.8404, 0.0191, 0.6604], ["O", 0.359, 0.8764, 0.9081], ["O", 0.1717, 0.4758, 0.9071], ["In", 0.0115, 0.359, 0.6662], ["O", 0.7883, 0.9747, 0.853], ["In", 0.8903, 0.8321, 0.7255], ["O", 0.9563, 0.1726, 0.6919], ["O", 0.8323, 0.3521, 0.6879], ["O", 0.0459, 0.5553, 0.7386], ["O", 0.5226, 0.222, 0.6854], ["O", 0.1981, 0.8514, 0.9592], ["In", 0.1477, 0.1371, 0.9365], ["Ge", 0.0539, 0.3949, 0.9368], ["O", 0.3428, 0.1519, 0.6376], ["O", 0.8322, 0.6559, 0.9623], ["O", 0.1748, 0.3617, 0.6397], ["O", 0.9849, 0.7402, 0.7473], ["O", 0.2181, 0.1409, 0.6924], ["Ge", 0.38, 0.217, 0.7072], ["O", 0.9431, 0.0649, 0.9159], ["O", 0.4991, 0.5227, 0.6384], ["O", 0.8482, 0.2188, 0.7435], ["O", 0.6505, 0.3108, 0.9611], ["In", 0.5988, 0.8159, 0.7245], ["O", 0.9128, 0.4032, 0.8], ["O", 0.4989, 0.998, 0.9601], ["O", 0.8593, 0.1866, 0.6381], ["Ge", 0.6955, 0.6509, 0.9433], ["O", 0.9292, 0.6232, 0.8892], ["O", 0.1536, 0.6955, 0.8615], ["In", 0.6982, 0.1792, 0.9394], ["Ge", 0.1295, 0.3942, 0.8738], ["O", 0.331, 0.9246, 0.6801], ["Ge", 0.3932, 0.9582, 0.7164], ["O", 0.6633, 0.5075, 0.9159], ["O", 0.4966, 0.3366, 0.797], ["O", 0.1147, 0.6495, 0.6859], ["O", 0.9628, 0.9448, 0.798], ["O", 0.3233, 0.184, 0.9613], ["O", 0.182, 0.0308, 0.8972], ["In", 0.316, 0.1446, 0.811], ["O", 0.3203, 0.2951, 0.9099], ["O", 0.4266, 0.0519, 0.7968], ["O", 0.3746, 0.2509, 0.8507], ["Ge", 0.345, 0.8488, 0.9465], ["O", 0.5294, 0.7739, 0.8762], ["O", 0.6865, 0.8086, 0.9636], ["O", 0.1646, 0.832, 0.6369], ["Ge", 0.2595, 0.1949, 0.8785], ["In", 0.9551, 0.5833, 0.776], ["Ge", 0.5068, 0.1751, 0.649], ["In", 0.1474, 0.9815, 0.6639], ["O", 0.0412, 0.8327, 0.6974], ["O", 0.6983, 0.103, 0.8118], ["O", 0.1793, 0.2615, 0.809], ["O", 0.8252, 0.6579, 0.637], ["O", 0.1126, 0.2264, 0.8721], ["O", 0.4177, 0.3905, 0.7104], ["In", 0.4942, 0.322, 0.9355], ["In", 0.819, 0.4922, 0.6605], ["O", 0.4093, 0.1128, 0.7319], ["O", 0.0019, 0.6938, 0.8137], ["O", 0.4395, 0.5349, 0.8085], ["O", 0.3456, 0.7, 0.9586], ["O", 0.7732, 0.8748, 0.6946], ["In", 0.4649, 0.7086, 0.7847], ["Ge", 0.5146, 0.0075, 0.8195], ["O", 0.9532, 0.0266, 0.7451], ["O", 0.7365, 0.4612, 0.8516], ["O", 0.6263, 0.398, 0.7345], ["O", 0.1838, 0.4504, 0.6955], ["Ge", 0.753, 0.5635, 0.8833], ["O", 0.4653, 0.0007, 0.8567], ["In", 0.6777, 0.6898, 0.6596], ["O", 0.4516, 0.8251, 0.8185], ["Ge", 0.5051, 0.0303, 0.8933], ["O", 0.9255, 0.1545, 0.791], ["O", 0.4096, 0.6643, 0.7424], ["O", 0.987, 0.4983, 0.6379], ["Ge", 0.2569, 0.441, 0.8111], ["O", 0.5223, 0.0357, 0.6371], ["O", 0.5363, 0.186, 0.9088], ["Ge", 0.8192, 0.2351, 0.7845], ["In", 0.8646, 0.1347, 0.8834], ["O", 0.0243, 0.4974, 0.96], ["O", 0.9864, 0.9811, 0.9626], ["O", 0.1278, 0.3085, 0.9573], ["Ge", 0.0079, 0.8546, 0.8229], ["O", 0.6442, 0.8816, 0.7686], ["O", 0.2645, 0.8154, 0.7341], ["O", 0.6646, 0.0425, 0.9032], ["O", 0.1227, 0.2861, 0.7486], ["Ge", 0.6773, 0.7914, 0.8592], ["Ge", 0.0905, 0.7214, 0.7196], ["Ge", 0.9712, 0.1779, 0.7282], ["O", 0.5318, 0.5154, 0.9591], ["O", 0.5232, 0.6349, 0.6924], ["Ge", 0.236, 0.7588, 0.6606], ["O", 0.321, 0.6841, 0.6421], ["Ge", 0.8304, 0.9477, 0.9429], ["In", 0.342, 0.4912, 0.6677], ["O", 0.2472, 0.5032, 0.8471], ["In", 0.6163, 0.5242, 0.8236], ["O", 0.7979, 0.0867, 0.9621], ["O", 0.8974, 0.2905, 0.9181], ["O", 0.9994, 0.996, 0.6393], ["O", 0.68, 0.6762, 0.7389]]}, "structure_after_r2scan": {"lattice_angstrom": [[9.567, 5.524, 0.0], [-9.567, 5.524, 0.0], [0.0, 0.0, 46.863]], "sites_fractional": [["Ga", 0.9973, 0.4998, 0.5992], ["Ga", 0.1654, 0.8339, 0.5968], ["Ga", 0.9985, 0.0018, 0.5995], ["Ga", 0.1659, 0.3385, 0.601], ["Ga", 0.331, 0.6701, 0.6009], ["Ga", 0.3308, 0.1673, 0.5977], ["Ga", 0.4975, 0.5029, 0.5996], ["Ga", 0.6672, 0.8375, 0.598], ["Ga", 0.5027, 0.0044, 0.5982], ["Ga", 0.6659, 0.3364, 0.5957], ["Ga", 0.8325, 0.6687, 0.5983], ["Ga", 0.8357, 0.1725, 0.5993], ["N", 0.1655, 0.6668, 0.5855], ["N", 0.3331, 0.0011, 0.5845], ["N", 0.1655, 0.1703, 0.5862], ["N", 0.3319, 0.5052, 0.5861], ["N", 0.4973, 0.8346, 0.586], ["N", 0.4964, 0.3359, 0.5847], ["N", 0.6651, 0.6687, 0.585], ["N", 0.8345, 0.0043, 0.5851], ["N", 0.669, 0.1699, 0.5843], ["N", 0.8334, 0.5028, 0.5844], ["N", 0.9996, 0.8363, 0.585], ["N", 0.0016, 0.337, 0.585], ["Ga", 0.1668, 0.666, 0.5436], ["Ga", 0.3337, 0.0003, 0.543], ["Ga", 0.1661, 0.1676, 0.544], ["Ga", 0.3328, 0.5007, 0.5442], ["Ga", 0.4991, 0.8329, 0.5438], ["Ga", 0.4991, 0.3341, 0.5431], ["Ga", 0.6662, 0.6666, 0.5435], ["Ga", 0.8338, 0.001, 0.5435], ["Ga", 0.6676, 0.1668, 0.543], ["Ga", 0.8342, 0.5008, 0.543], ["Ga", 0.9996, 0.8339, 0.5433], ["Ga", 0.0005, 0.3337, 0.5437], ["N", 0.0, 0.5, 0.5296], ["N", 0.1667, 0.8333, 0.5296], ["N", 0.0, 0.0, 0.5296], ["N", 0.1667, 0.3333, 0.5296], ["N", 0.3333, 0.6667, 0.5296], ["N", 0.3333, 0.1667, 0.5296], ["N", 0.5, 0.5, 0.5296], ["N", 0.6667, 0.8333, 0.5296], ["N", 0.5, 0.0, 0.5296], ["N", 0.6667, 0.3333, 0.5296], ["N", 0.8333, 0.6667, 0.5296], ["N", 0.8333, 0.1667, 0.5296], ["Ga", 0.0, 0.5, 0.4879], ["Ga", 0.1667, 0.8333, 0.4879], ["Ga", 0.0, 0.0, 0.4879], ["Ga", 0.1667, 0.3333, 0.4879], ["Ga", 0.3333, 0.6667, 0.4879], ["Ga", 0.3333, 0.1667, 0.4879], ["Ga", 0.5, 0.5, 0.4879], ["Ga", 0.6667, 0.8333, 0.4879], ["Ga", 0.5, 0.0, 0.4879], ["Ga", 0.6667, 0.3333, 0.4879], ["Ga", 0.8333, 0.6667, 0.4879], ["Ga", 0.8333, 0.1667, 0.4879], ["N", 0.1667, 0.6667, 0.4742], ["N", 0.3333, 1.0, 0.4742], ["N", 0.1667, 0.1667, 0.4742], ["N", 0.3333, 0.5, 0.4742], ["N", 0.5, 0.8333, 0.4742], ["N", 0.5, 0.3333, 0.4742], ["N", 0.6667, 0.6667, 0.4742], ["N", 0.8333, 1.0, 0.4742], ["N", 0.6667, 0.1667, 0.4742], ["N", 0.8333, 0.5, 0.4742], ["N", 0.0, 0.8333, 0.4742], ["N", 1.0, 0.3333, 0.4742], ["Ga", 0.1667, 0.6667, 0.4325], ["Ga", 0.3333, 1.0, 0.4325], ["Ga", 0.1667, 0.1667, 0.4325], ["Ga", 0.3333, 0.5, 0.4325], ["Ga", 0.5, 0.8333, 0.4325], ["Ga", 0.5, 0.3333, 0.4325], ["Ga", 0.6667, 0.6667, 0.4325], ["Ga", 0.8333, 1.0, 0.4325], ["Ga", 0.6667, 0.1667, 0.4325], ["Ga", 0.8333, 0.5, 0.4325], ["Ga", 0.0, 0.8333, 0.4325], ["Ga", 1.0, 0.3333, 0.4325], ["N", 0.0, 0.5, 0.4188], ["N", 0.1667, 0.8333, 0.4188], ["N", 0.0, 0.0, 0.4188], ["N", 0.1667, 0.3333, 0.4188], ["N", 0.3333, 0.6667, 0.4188], ["N", 0.3333, 0.1667, 0.4188], ["N", 0.5, 0.5, 0.4188], ["N", 0.6667, 0.8333, 0.4188], ["N", 0.5, 0.0, 0.4188], ["N", 0.6667, 0.3333, 0.4188], ["N", 0.8333, 0.6667, 0.4188], ["N", 0.8333, 0.1667, 0.4188], ["Ga", 0.0, 0.5, 0.377], ["Ga", 0.1667, 0.8333, 0.377], ["Ga", 0.0, 0.0, 0.377], ["Ga", 0.1667, 0.3333, 0.377], ["Ga", 0.3333, 0.6667, 0.377], ["Ga", 0.3333, 0.1667, 0.377], ["Ga", 0.5, 0.5, 0.377], ["Ga", 0.6667, 0.8333, 0.377], ["Ga", 0.5, 0.0, 0.377], ["Ga", 0.6667, 0.3333, 0.377], ["Ga", 0.8333, 0.6667, 0.377], ["Ga", 0.8333, 0.1667, 0.377], ["N", 0.1667, 0.6667, 0.3634], ["N", 0.3333, 1.0, 0.3634], ["N", 0.1667, 0.1667, 0.3634], ["N", 0.3333, 0.5, 0.3634], ["N", 0.5, 0.8333, 0.3634], ["N", 0.5, 0.3333, 0.3634], ["N", 0.6667, 0.6667, 0.3634], ["N", 0.8333, 1.0, 0.3634], ["N", 0.6667, 0.1667, 0.3634], ["N", 0.8333, 0.5, 0.3634], ["N", 0.0, 0.8333, 0.3634], ["N", 1.0, 0.3333, 0.3634], ["H", 0.3333, 1.0, 0.3416], ["H", 0.1667, 0.1667, 0.3416], ["H", 0.3333, 0.5, 0.3416], ["H", 0.5, 0.8333, 0.3416], ["H", 0.6667, 0.6667, 0.3416], ["H", 0.6667, 0.1667, 0.3416], ["H", 0.8333, 0.5, 0.3416], ["H", 0.0, 0.8333, 0.3416], ["H", 1.0, 0.3333, 0.3416], ["Ga", 0.0023, 0.4976, 0.9991], ["Ga", 0.1692, 0.8323, 0.9983], ["Ga", 0.9989, 0.9931, 0.0022], ["Ga", 0.1626, 0.3294, 0.9982], ["Ga", 0.3344, 0.6686, 0.9977], ["Ga", 0.3336, 0.1658, 0.0002], ["Ga", 0.5037, 0.501, 0.9992], ["Ga", 0.6668, 0.8282, 0.0025], ["Ga", 0.5024, 0.0004, 0.0003], ["Ga", 0.6682, 0.3325, 0.0002], ["Ga", 0.8349, 0.6636, 0.0007], ["Ga", 0.8319, 0.1528, 0.0005], ["N", 0.1679, 0.6653, 0.0131], ["N", 0.3351, 0.0, 0.0136], ["N", 0.1652, 0.1657, 0.0133], ["N", 0.3321, 0.4983, 0.0109], ["N", 0.5007, 0.8321, 0.0137], ["N", 0.501, 0.3335, 0.0135], ["N", 0.6669, 0.662, 0.015], ["N", 0.8338, 0.9927, 0.0157], ["N", 0.67, 0.1647, 0.0133], ["N", 0.8363, 0.4967, 0.0135], ["N", 0.0041, 0.8294, 0.0139], ["N", 0.9968, 0.3266, 0.0128], ["Ga", 0.167, 0.6669, 0.0547], ["Ga", 0.3332, 0.9998, 0.0551], ["Ga", 0.1668, 0.1673, 0.0551], ["Ga", 0.3332, 0.5002, 0.0541], ["Ga", 0.4995, 0.833, 0.0553], ["Ga", 0.5002, 0.3337, 0.0551], ["Ga", 0.6667, 0.6656, 0.0559], ["Ga", 0.8334, 0.9994, 0.0564], ["Ga", 0.667, 0.1664, 0.0552], ["Ga", 0.8341, 0.4995, 0.0551], ["Ga", 0.001, 0.8324, 0.0554], ["Ga", 0.9996, 0.3327, 0.0548], ["N", 0.0, 0.5, 0.0691], ["N", 0.1667, 0.8333, 0.0691], ["N", 0.0, 0.0, 0.0691], ["N", 0.1667, 0.3333, 0.0691], ["N", 0.3333, 0.6667, 0.0691], ["N", 0.3333, 0.1667, 0.0691], ["N", 0.5, 0.5, 0.0691], ["N", 0.6667, 0.8333, 0.0691], ["N", 0.5, 0.0, 0.0691], ["N", 0.6667, 0.3333, 0.0691], ["N", 0.8333, 0.6667, 0.0691], ["N", 0.8333, 0.1667, 0.0691], ["Ga", 0.0, 0.5, 0.1108], ["Ga", 0.1667, 0.8333, 0.1108], ["Ga", 0.0, 0.0, 0.1108], ["Ga", 0.1667, 0.3333, 0.1108], ["Ga", 0.3333, 0.6667, 0.1108], ["Ga", 0.3333, 0.1667, 0.1108], ["Ga", 0.5, 0.5, 0.1108], ["Ga", 0.6667, 0.8333, 0.1108], ["Ga", 0.5, 0.0, 0.1108], ["Ga", 0.6667, 0.3333, 0.1108], ["Ga", 0.8333, 0.6667, 0.1108], ["Ga", 0.8333, 0.1667, 0.1108], ["N", 0.1667, 0.6667, 0.1245], ["N", 0.3333, 1.0, 0.1245], ["N", 0.1667, 0.1667, 0.1245], ["N", 0.3333, 0.5, 0.1245], ["N", 0.5, 0.8333, 0.1245], ["N", 0.5, 0.3333, 0.1245], ["N", 0.6667, 0.6667, 0.1245], ["N", 0.8333, 1.0, 0.1245], ["N", 0.6667, 0.1667, 0.1245], ["N", 0.8333, 0.5, 0.1245], ["N", 0.0, 0.8333, 0.1245], ["N", 1.0, 0.3333, 0.1245], ["Ga", 0.1667, 0.6667, 0.1663], ["Ga", 0.3333, 1.0, 0.1663], ["Ga", 0.1667, 0.1667, 0.1663], ["Ga", 0.3333, 0.5, 0.1663], ["Ga", 0.5, 0.8333, 0.1663], ["Ga", 0.5, 0.3333, 0.1663], ["Ga", 0.6667, 0.6667, 0.1663], ["Ga", 0.8333, 1.0, 0.1663], ["Ga", 0.6667, 0.1667, 0.1663], ["Ga", 0.8333, 0.5, 0.1663], ["Ga", 0.0, 0.8333, 0.1663], ["Ga", 1.0, 0.3333, 0.1663], ["N", 0.0, 0.5, 0.1799], ["N", 0.1667, 0.8333, 0.1799], ["N", 0.0, 0.0, 0.1799], ["N", 0.1667, 0.3333, 0.1799], ["N", 0.3333, 0.6667, 0.1799], ["N", 0.3333, 0.1667, 0.1799], ["N", 0.5, 0.5, 0.1799], ["N", 0.6667, 0.8333, 0.1799], ["N", 0.5, 0.0, 0.1799], ["N", 0.6667, 0.3333, 0.1799], ["N", 0.8333, 0.6667, 0.1799], ["N", 0.8333, 0.1667, 0.1799], ["Ga", 0.0, 0.5, 0.2217], ["Ga", 0.1667, 0.8333, 0.2217], ["Ga", 0.0, 0.0, 0.2217], ["Ga", 0.1667, 0.3333, 0.2217], ["Ga", 0.3333, 0.6667, 0.2217], ["Ga", 0.3333, 0.1667, 0.2217], ["Ga", 0.5, 0.5, 0.2217], ["Ga", 0.6667, 0.8333, 0.2217], ["Ga", 0.5, 0.0, 0.2217], ["Ga", 0.6667, 0.3333, 0.2217], ["Ga", 0.8333, 0.6667, 0.2217], ["Ga", 0.8333, 0.1667, 0.2217], ["N", 0.1667, 0.6667, 0.2353], ["N", 0.3333, 1.0, 0.2353], ["N", 0.1667, 0.1667, 0.2353], ["N", 0.3333, 0.5, 0.2353], ["N", 0.5, 0.8333, 0.2353], ["N", 0.5, 0.3333, 0.2353], ["N", 0.6667, 0.6667, 0.2353], ["N", 0.8333, 1.0, 0.2353], ["N", 0.6667, 0.1667, 0.2353], ["N", 0.8333, 0.5, 0.2353], ["N", 0.0, 0.8333, 0.2353], ["N", 1.0, 0.3333, 0.2353], ["H", 0.3333, 1.0, 0.2571], ["H", 0.1667, 0.1667, 0.2571], ["H", 0.3333, 0.5, 0.2571], ["H", 0.5, 0.8333, 0.2571], ["H", 0.6667, 0.6667, 0.2571], ["H", 0.6667, 0.1667, 0.2571], ["H", 0.8333, 0.5, 0.2571], ["H", 0.0, 0.8333, 0.2571], ["H", 1.0, 0.3333, 0.2571], ["O", 0.646, 0.3299, 0.6354], ["In", 0.7642, 0.9509, 0.8042], ["O", 0.5592, 0.995, 0.7163], ["O", 0.2028, 0.1061, 0.773], ["In", 0.0897, 0.8352, 0.8791], ["O", 0.1595, 0.9641, 0.838], ["O", 0.9643, 0.3515, 0.8607], ["O", 0.6362, 0.613, 0.8675], ["O", 0.6779, 0.8503, 0.6371], ["O", 0.7177, 0.5662, 0.6893], ["O", 0.8972, 0.8125, 0.8564], ["In", 0.1958, 0.5066, 0.7386], ["O", 0.7702, 0.7944, 0.9177], ["In", 0.9536, 0.5297, 0.8466], ["In", 0.682, 0.2338, 0.7191], ["O", 0.7362, 0.5327, 0.7865], ["In", 0.3571, 0.7419, 0.8604], ["Ge", 0.5868, 0.5325, 0.7148], ["O", 0.6735, 0.7492, 0.8217], ["O", 0.2168, 0.5415, 0.7871], ["O", 0.6682, 0.2486, 0.7667], ["Ge", 0.069, 0.1404, 0.7786], ["Ge", 0.6129, 0.3716, 0.7721], ["In", 0.837, 0.0163, 0.6603], ["O", 0.3624, 0.8776, 0.9081], ["O", 0.1743, 0.4804, 0.9074], ["In", 0.0042, 0.3557, 0.6663], ["O", 0.7881, 0.9812, 0.8522], ["In", 0.8821, 0.8313, 0.7258], ["O", 0.9447, 0.1697, 0.6923], ["O", 0.8266, 0.3531, 0.6887], ["O", 0.0351, 0.5557, 0.7392], ["O", 0.5165, 0.2184, 0.6853], ["O", 0.1996, 0.8519, 0.9592], ["In", 0.147, 0.1377, 0.937], ["Ge", 0.0559, 0.3978, 0.937], ["O", 0.3392, 0.1503, 0.6378], ["O", 0.8322, 0.6583, 0.9623], ["O", 0.1693, 0.3594, 0.6399], ["O", 0.9799, 0.7449, 0.7481], ["O", 0.2078, 0.1323, 0.6931], ["Ge", 0.373, 0.2141, 0.7064], ["O", 0.9423, 0.0661, 0.9159], ["O", 0.4935, 0.5184, 0.6386], ["O", 0.8405, 0.2179, 0.7438], ["O", 0.6508, 0.312, 0.9613], ["In", 0.5897, 0.8133, 0.7241], ["O", 0.9056, 0.4052, 0.7999], ["O", 0.5004, 0.9989, 0.9601], ["O", 0.8551, 0.184, 0.6382], ["Ge", 0.6952, 0.6531, 0.9433], ["O", 0.9275, 0.6272, 0.8884], ["O", 0.1572, 0.6991, 0.8616], ["In", 0.7003, 0.1822, 0.9394], ["Ge", 0.1312, 0.3988, 0.8741], ["O", 0.3239, 0.9221, 0.6805], ["Ge", 0.3844, 0.9561, 0.7169], ["O", 0.6647, 0.5083, 0.9162], ["O", 0.491, 0.3319, 0.7985], ["O", 0.1142, 0.649, 0.6868], ["O", 0.9534, 0.9468, 0.7986], ["O", 0.3235, 0.1849, 0.9616], ["O", 0.1792, 0.0311, 0.8976], ["In", 0.3056, 0.1427, 0.8118], ["O", 0.3194, 0.2966, 0.9104], ["O", 0.4099, 0.0437, 0.7975], ["O", 0.3702, 0.2496, 0.8512], ["Ge", 0.3468, 0.8495, 0.9465], ["O", 0.5402, 0.7807, 0.8759], ["O", 0.6872, 0.8103, 0.9637], ["O", 0.1598, 0.8278, 0.637], ["Ge", 0.2569, 0.1957, 0.8791], ["In", 0.9456, 0.5871, 0.7768], ["Ge", 0.5034, 0.1732, 0.6488], ["In", 0.1422, 0.9765, 0.6638], ["O", 0.0298, 0.8262, 0.6972], ["O", 0.6892, 0.1048, 0.8113], ["O", 0.1719, 0.2639, 0.8098], ["O", 0.8208, 0.6567, 0.6372], ["O", 0.1118, 0.2298, 0.8727], ["O", 0.4102, 0.3881, 0.7077], ["In", 0.4941, 0.3244, 0.9359], ["In", 0.8154, 0.4928, 0.6609], ["O", 0.4021, 0.1125, 0.7318], ["O", 0.9861, 0.6941, 0.8153], ["O", 0.4354, 0.5349, 0.8072], ["O", 0.3463, 0.7002, 0.9586], ["O", 0.7667, 0.8737, 0.6948], ["In", 0.4539, 0.7087, 0.7842], ["Ge", 0.5068, 0.0071, 0.8195], ["O", 0.9463, 0.027, 0.7455], ["O", 0.7334, 0.4573, 0.852], ["O", 0.61, 0.3954, 0.7348], ["O", 0.1748, 0.4429, 0.696], ["Ge", 0.7486, 0.5599, 0.8831], ["O", 0.462, 0.0025, 0.857], ["In", 0.671, 0.6866, 0.6594], ["O", 0.4498, 0.826, 0.819], ["Ge", 0.5061, 0.0347, 0.8933], ["O", 0.9181, 0.1567, 0.7916], ["O", 0.399, 0.6627, 0.7419], ["O", 0.9836, 0.4978, 0.6383], ["Ge", 0.2532, 0.4437, 0.8114], ["O", 0.5169, 0.0321, 0.6373], ["O", 0.534, 0.1885, 0.9089], ["Ge", 0.8126, 0.2375, 0.7843], ["In", 0.8667, 0.1374, 0.8832], ["O", 0.0237, 0.4984, 0.9602], ["O", 0.9853, 0.9827, 0.9628], ["O", 0.1285, 0.3103, 0.9575], ["Ge", 0.9924, 0.8556, 0.8239], ["O", 0.6342, 0.8805, 0.7682], ["O", 0.2547, 0.8163, 0.7351], ["O", 0.6663, 0.0489, 0.9029], ["O", 0.1141, 0.2871, 0.7493], ["Ge", 0.69, 0.7953, 0.8593], ["Ge", 0.082, 0.7209, 0.7199], ["Ge", 0.964, 0.1773, 0.7285], ["O", 0.5323, 0.5171, 0.9593], ["O", 0.5162, 0.6347, 0.6923], ["Ge", 0.2318, 0.7556, 0.6607], ["O", 0.3178, 0.6819, 0.6425], ["Ge", 0.8296, 0.9495, 0.9429], ["In", 0.3349, 0.4857, 0.668], ["O", 0.252, 0.5067, 0.8477], ["In", 0.6106, 0.5234, 0.8239], ["O", 0.7985, 0.0885, 0.9621], ["O", 0.9, 0.2936, 0.918], ["O", 0.9968, 0.9952, 0.6393], ["O", 0.6701, 0.6743, 0.7389]]}, "definitions": "The barrier for holes is the channel's valence edge less the insulator's, and that for electrons is the insulator's conduction edge less the channel's. By our own rule, the glass's valence edge passes over one filled level for every 20 anions, which in oxides usually puts it 0.2 to 0.7 eV under the highest, and with nitrogen can put it further. Its conduction edge passes over up to as many empty levels that are spread over fewer than ten atoms.", "run_times": ["r²SCAN and HSE06 on the channel's crystal (4 atoms): 11 s on 16 vCPUs (Intel Xeon).", "melt, quench and vibrations of the glass with PET-MAD, 6 runs (110 atoms): 1,617 to 2,341 s each on 4 vCPUs (AMD EPYC).", "r²SCAN relaxation of the glass in the DFT code, 6 runs (110 atoms): 145 to 661 s each on 16 vCPUs (AMD EPYC).", "levels of the glass in the DFT code, once with HSE06 and twice with dielectric-dependent PBE0, 6 runs (110 atoms): 272 to 592 s each on 16 vCPUs (AMD EPYC, Intel Xeon).", "melt and quench of the insulator on the channel with PET-MAD, 10 runs (298 atoms): 800 to 2,537 s each on 16 vCPUs (AMD EPYC, Intel Xeon).", "r²SCAN relaxation of the stack in the DFT code, 10 runs (388 atoms): 312 to 782 s each on 16 vCPUs (AMD EPYC, Intel Xeon)."]}